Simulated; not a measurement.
{"step": "SiHCH3* → SiCH3* + H*", "face": "ZrSi₂(021)", "about": "Part of a network of reactions for the thermal atomic layer deposition of ZrSi2 on itself. The slab was cut from the crystal at rev-vdW-DF2's lattice (a = 3.698, b = 14.789, c = 3.674 Å), and is 8.9 Å thick, with its lowest 56% of atoms held and Si outermost. In rev-vdW-DF2 it had the lowest surface energy, by only 2.8%, of 36 endings of 9 low-index faces that aren't polar, each in its smallest cell, at chemical potentials midway between those of the film's equilibria with its two neighbouring solids. In rev-vdW-DF2's tests of this slab with Cl, CO and an adatom, a finer k-mesh than the energies' moved an energy of adsorption by up to 0.02 eV (1.3%), a wider cell (where the site was the same) by 0.03 eV (2.3%), and more held layers by 0.10 eV (7.1%), where the percentages are of those energies' mean size. By rev-vdW-DF2's static energies this ending would take up more Si even at the film's Si-poor limit, so a lone fragment here binds to a face that would probably be partly covered.", "method": "Plane-wave PAW DFT in our DFT code. rev-vdW-DF2 made the structures and vibrations, from starts that learned potentials proposed, and r²SCAN+rVV10, optB88-vdW and RPBE are single points on those structures. optB88-vdW is close kin to rev-vdW-DF2, so their agreement shows little, and RPBE has no dispersion, so it binds large fragments too weakly. A star marks what is adsorbed. Each fragment is alone in its cell on a clean face, where a film that grows is crowded and rough. Energies are electronic, with no zero-point energy unless they say so. The slab is Zr18Si36, with its lowest 30 atoms held, in a cell of 0.92 nm² by 25 Å, with a dipole correction. Its k-mesh is 2×2 shifted for structures and 3×3 for energies, which are extrapolated from a Gaussian smearing of 0.2 eV. Each energy had a search for lower electronic states. rev-vdW-DF2's also tested for a magnet, and the other methods have spin only where it found one. Wavenumbers are with the slab held still, so by the reduced mass the stretch of a bond to one of its atoms is too low, by up to about half where that atom is much the lighter. Reactants and products are each at their lowest found, and apart, from runs that aren't among those timed here. Atoms count as bonded within 1.22 times the sum of their covalent radii plus 0.1 Å, and hollows of different stacking aren't told apart.", "search": "The learned potential PET-MAD began 18 scans and 40 guesses with the bonds half made, and refined the lowest, which it also tried at 24 other places. Another learned potential climbed from 32 copies of the lowest tops. DFT tried 3 of the lowest paths, and a lower one may exist. Moves between sites and conformers are taken to be faster than the step. One calculator jumped between all these structures, which is the likely cause of any warning on its trajectory's energy.", "known_errors": ["Against 15 barriers of small molecules on Ru, Rh, Ir and NiAl, derived from measurements (three are those of functionals that match molecular beams, one of them RPBE), the mean absolute error was 0.41 eV (46% of the mean size) in rev-vdW-DF2, 0.50 (55%) in r²SCAN+rVV10, 0.35 (39%) in optB88-vdW and 0.16 (18%) in RPBE. On average rev-vdW-DF2 put the 7 from the gas 0.56 eV (77%) too low, the 5 splittings on the surface 0.29 eV (31%) too low and the 3 recombinations 0.28 eV (22%) too high. In rev-vdW-DF2, 29 differences between them of over 0.2 eV (0.87 on average) were 58% off, and 86% had the right sign. So rev-vdW-DF2 missed our pass mark (0.2 eV and 25%, with differences under 50% off and 85% right in sign). RPBE met it. Trends between faces are barely tested. No measured case had a halogen, a precursor or a large ligand, or was on Mo or a silicide.", "A random 162 steps were searched again on PET-MAD alone, about three times as hard and from another seed. In rev-vdW-DF2 its top was over 0.1 eV lower (about 14% of a typical barrier) in 24, and that much higher in 11. Only 10 of the lower ones were converged saddles that lead to the products, and those were at most 0.5 eV lower.", "As a test of the program alone, VASP made r²SCAN+rVV10 single points on the same structures for 1099 steps of smaller fragments without spin. Its barriers differed from our DFT code's by a mean 0.004 eV (0.6% of their mean size), and by at most 0.03."], "outcome": "The top is a saddle that was converged on DFT's forces, with a negative curvature along its mode. DFT relaxations from its two sides gave the structures before and after it. Those could stop at 0.05 eV/Å, so either may be a shelf and no true minimum.", "top_above_the_reactants_eV": {"rev-vdW-DF2": 0.28, "r²SCAN+rVV10": 0.29, "optB88-vdW": 0.31, "RPBE": 0.27, "range": "0.04 eV, 14% of their mean size (0.03 eV without RPBE)"}, "reaction_energy_eV": {"rev-vdW-DF2": -0.42, "r²SCAN+rVV10": -0.46, "optB88-vdW": -0.36, "RPBE": -0.46, "range": "0.10 eV, 24% of their mean size (0.10 eV without RPBE)", "signs": "agree"}, "rates": {"about": "By transition-state theory, at kT/h over the highest in free energy of the top and the two sides, with no tunnelling, diffusion or count of equivalent paths. Where two fragments meet, a constant is per site, and is to be multiplied by both coverages. The adsorbate's atoms vibrate harmonically on a rigid slab, with imaginary modes and those under 50 cm⁻¹ raised to that, which understates the entropy of what is loosely bound.", "°C": [200, 300, 400], "forward": {"rev-vdW-DF2_zero_point_change_to_the_top_eV": -0.08, "rev-vdW-DF2_prefactor_over_the_top_at_300_°C_per_s": "1.2e+13", "log10_rate_constant_per_s": {"rev-vdW-DF2": [10.9, 11.4, 11.7], "r²SCAN+rVV10": [10.8, 11.3, 11.6], "optB88-vdW": [10.6, 11.1, 11.4], "RPBE": [11.0, 11.4, 11.7], "range": [0.4, 0.3, 0.3], "range_without_RPBE": [0.3, 0.3, 0.3]}}, "backward": {"rev-vdW-DF2_zero_point_change_to_the_top_eV": -0.05, "rev-vdW-DF2_prefactor_over_the_top_at_300_°C_per_s": "6.5e+12", "log10_rate_constant_per_s": {"rev-vdW-DF2": [5.9, 7.1, 8.0], "r²SCAN+rVV10": [5.3, 6.7, 7.6], "optB88-vdW": [6.1, 7.3, 8.2], "RPBE": [5.6, 6.9, 7.8], "range": [0.8, 0.6, 0.6], "range_without_RPBE": [0.8, 0.6, 0.6]}}}, "in_rev-vdW-DF2": {"apart": {"SiHCH3*": "Si to 2 Si and 2 Zr; H to 1 Zr", "SiCH3*": "Si to 3 Si and 2 Zr", "H*": "H to 1 Si and 1 Zr"}, "along_the_path": {"before": {"eV_against_the_top_on_the_structures_mesh": -0.28, "parting_Si5–H6_Å": 1.61, "bonded": "Si to 2 Si and 2 Zr; H to 1 Zr"}, "top": {"eV_against_the_top_on_the_structures_mesh": 0.0, "parting_Si5–H6_Å": 2.07, "bonded": "Si to 2 Si and 2 Zr; H to 1 Zr"}, "after": {"eV_against_the_top_on_the_structures_mesh": -0.11, "parting_Si5–H6_Å": 2.85, "bonded": "Si to 2 Si and 2 Zr; H to 1 Si and 1 Zr"}}, "at_the_top": {"bonds_to_the_slab_Å": {"Si5–Si(s)": [2.28, 2.34], "Si5–Zr(s)": [2.75, 3.1], "H6–Zr(s)": [2.02]}, "own_bonds_Å": {"C1–H2": 1.1, "C1–H3": 1.1, "C1–H4": 1.1, "C1–Si5": 1.88}, "bader_charge_e": -0.38, "bader_charges_e": {"C1": -0.7, "H2": 0.04, "H3": 0.03, "H4": 0.04, "Si5": 0.6, "H6": -0.38}, "work_function_eV": {"clean": 4.95, "with_it": 4.34}, "d_band_centre_of_the_bonded_atoms_when_clean_eV": 1.29, "largest_move_of_a_slab_atom_Å": 0.17, "wavenumbers_cm-1": "708i 82 98 115 165 238 325 634 690 755 761 1218 1247 1395 1400 2944 3034 3038", "structure_Å": "C1 0.00 0.00 2.77; H2 -1.07 0.07 3.00; H3 0.40 -0.94 3.19; H4 0.52 0.85 3.23; Si5 0.24 0.02 0.91; H6 -1.34 -1.23 0.45; Zr(s) 1.76 1.60 -1.29; Zr(s) -0.35 -1.53 -1.29; Si(s) -1.00 1.35 -0.48; Si(s) 2.22 -0.93 0.10"}}, "run_times": ["a search for a fragment's poses with the learned potential PET-MAD (60 atoms): 121 s on 16 vCPUs (AMD EPYC).", "a search for a step's saddles with the learned potential PET-MAD (60 atoms): 501 s on 16 vCPUs (AMD EPYC).", "rev-vdW-DF2 search for a saddle and its ends in our DFT code, with the learned potential PET-MAD choosing the steps (60 atoms): 449 s on 16 vCPUs (AMD EPYC).", "rev-vdW-DF2 relaxation of a slab in our DFT code (54 atoms): 18 s on 16 vCPUs (AMD EPYC).", "rev-vdW-DF2 single point on a slab in our DFT code, with a search for lower electronic states, 3 runs (54 to 60 atoms): 11 to 252 s each on 16 vCPUs (AMD EPYC, Intel Xeon).", "r²SCAN+rVV10 single point on a slab in our DFT code, with a search for lower electronic states, 2 runs (54 to 60 atoms): 105 to 127 s each on 16 vCPUs (AMD EPYC, Intel Xeon).", "optB88-vdW single point on a slab in our DFT code, with a search for lower electronic states, 2 runs (54 to 60 atoms): 24 to 50 s each on 16 vCPUs (AMD EPYC, Intel Xeon).", "RPBE single point on a slab in our DFT code, with a search for lower electronic states, 2 runs (54 to 60 atoms): 16 to 20 s each on 16 vCPUs (AMD EPYC).", "searches for saddles and their ends with a learned potential, and not DFT (60 atoms): 20 s on one shared H100.", "rev-vdW-DF2 force constants of an adsorbate by finite differences in our DFT code (60 atoms): 268 s on 16 vCPUs (AMD EPYC)."]}